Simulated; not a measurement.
{"formula": "Zr2GeSiSe2", "space_group": "P-4m2", "property": "Bader charges", "method": {"name": "r²SCAN, with Bader's analysis of the density", "program": "our DFT code", "known_error": "In our tests on over 100 crystals, our DFT code's and VASP's mean charges of an element differed by 0.01 e in the median, and by about 0.3 e at most, in perchlorates, where our DFT code's match a calculation with all the electrons."}, "notes": ["A Bader charge is not an oxidation state: in a salt it's usually smaller, and in an alloy it also counts how the atoms share the space.", "Our own script averages the atoms' charges, and gives any maximum of the density on a bond between two like atoms of a non-metal or metalloid to those atoms.", "Electrons between the atoms, as in an electride, count as an atom's unless the density has a maximum there."], "structure": {"cell": {"a": 3.667, "c": 8.456}, "sites": [["Zr", "2g", 0, 0.5, 0.2565], ["Ge", "1a", 0, 0, 0], ["Si", "1b", 0.5, 0.5, 0], ["Se", "2g", 0, 0.5, 0.6249]], "relaxed_in": "r²SCAN", "starting_structure": "a calculated one from the Open Quantum Materials Database"}, "values": {"mean_charges_e": {"Zr": 1.73, "Ge": -0.72, "Si": -0.53, "Se": -1.1}, "mean_basin_volumes_Å3": {"Zr": 13.7, "Ge": 19.3, "Si": 18.3, "Se": 24.4}}, "ground_state": {"method": "r²SCAN", "program": "our DFT code", "energy_above_hull_meV_per_atom": 5, "magnetic_order": "none"}, "run_times": {"this_property": ["Our DFT code, r²SCAN single point with Bader charges (6 atoms, 768 k-points): 20 s on 4 vCPUs (AMD EPYC)."]}}